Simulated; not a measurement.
{"formula": "La6AgIn", "space_group": "I4/mmm", "property": "optical response and colour of a metal", "method": {"name": "r²SCAN", "program": "dft", "known_error": "In our tests on 21 metals, its reflectance near 633 nm missed the measured one by 4 percentage points in the median, but by 19 to 28 in copper, TiN and AuAl₂, and in an earlier test by 38 in VN."}, "notes": ["The spectrum is that of independent particles, without local fields or spin–orbit coupling. The free electrons' damping isn't calculated, but taken as 0.1 eV. The transitions between bands are smeared by 0.1 eV, and their lifetimes, which would smooth peaks and dips, are left out.", "A reflectance is a flat surface's at normal incidence, and the colour is that of its mirror reflection in daylight. They and ε are means over polarisations. The film is free-standing and has that mean ε, and the sunlight is AM1.5G. The sphere is far smaller than the wavelength, and a value for a range is a mean over photon energy.", "r²SCAN misplaces the f levels of La, so the transitions from or to them are unreliable.", "The lowest plasmon is taken as the first energy at which ε₁ rises through zero with an ε₂ under 2, or under 5 if that zero is sharp. The strongest peak of energy loss can lie far higher. Over 8 eV ε₁ often grazes zero, so the plasmon can be many eV wide, and another zero could have counted. Its energy hasn't been tested against measurement."], "values": {"unscreened_plasma_energy_of_free_electrons_eV": 2.85, "least_unscreened_plasma_energy_over_polarisations_eV": 2.71, "polarisation_of_plasmon_and_onset": "none, as they are those of the mean ε", "lowest_plasmon_eV": 9.7, "interband_onset_eV": null, "reflectance_percent": {"450 nm": 65, "550 nm": 70, "633 nm": 68, "650 nm": 68}, "permittivity_at_633_nm": {"ε1": -12, "ε2": 23}, "interband_ε2": {"0.5 eV": 83, "0.75 eV": 72, "1 eV": 51, "1.25 eV": 45, "1.5 eV": 36, "2 eV": 23, "3 eV": 8.5, "5 eV": 3.8}, "plasmonic_quality_−ε1/ε2_at_633_nm": 0.51, "colour_CIELAB": {"L*": 87, "a*": -3, "b*": 4, "C*": 5}, "sunlight_absorbed_by_an_opaque_piece_percent": 32, "daylight_through_a_10_nm_film_percent": 21, "width_of_hyperbolic_range_eV": 0.0, "absorption_of_a_small_sphere_in_water_um2_per_um3": {"400 to 700 nm": 17, "700 to 1350 nm": 3.4}, "mean_interband_ε2_from_800_to_2500_nm": 56}, "structure": {"cell": {"a": 5.675, "c": 16.23}, "sites": [["La", "4e", 0, 0, 0.2769], ["La", "8g", 0, 0.5, 0.1105], ["Ag", "2a", 0, 0, 0], ["In", "2b", 0, 0, 0.5]], "relaxed_in": "r²SCAN", "starting_structure": "a calculated one from the Alexandria database"}, "ground_state": {"method": "r²SCAN", "program": "dft", "energy_above_hull_meV_per_atom": 48, "magnetic_order": "none"}, "notes_on_the_results": {"notes": ["The free electrons' plasma energy is 2.85 eV (2.9 across c and 2.7 along c). The mean ε₁ first rises through zero at 0.33 eV, but with an ε₂ of 102 that is too damped to count as a plasmon. The lowest zero that is sharp, or has little loss, is the plasmon at 9.70 eV.", "The mean ε₂ of the transitions between bands is already over 1 at 0.3 eV, the lowest energy that is looked at, so no onset is given. A clear window, in which it stays under 1 just above the plasmon, is looked for only where the plasmon lies under 5 eV.", "At 633 nm, depending on the polarisation, it reflects 70% across c and 65% along c, a contrast of 5 points.", "Between 0.5 and 5 eV, a small sphere of it in water absorbs with its most prominent peak at 4.49 eV, where its cross-section for each volume is 125 μm² per μm³ and ε is −3.1 + 3.8i for the polarisation that absorbs most. The sphere's plasmon needs ε₁ near −3.5 and a small ε₂.", "From 0.69 eV to 1.17 eV, ε₁ is negative for one polarisation and positive for another, and that is the widest of several such stretches. But to count as hyperbolic it has to be larger in size than ε₂ in both, and no such range is 0.05 eV wide. Within that stretch it comes nearest at 0.81 eV, where ε is −9.5 + 73i across c and 7.3 + 56i along c."]}, "run_times": {"this_property": ["r²SCAN single point with independent-particle optics (8 atoms, 243 k-points, 192 bands, k·p interpolation between the k-points): 1.8 min on 4 vCPUs (AMD EPYC)."]}}